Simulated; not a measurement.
{"formula": "AgCuHgSiSe4", "space_group": "I-4", "property": "Pockels effect", "method": {"name": "r²SCAN perturbation theory for χ⁽²⁾, the Raman tensors, the Born charges and the vibrations at Γ, in a clamped cell at 0 K and at low optical frequency", "program": "The DFT code, with our own scripts for combining those by Veithen, Gonze and Ghosez's formula", "known_error": "The error of these figures isn't known, since our tests against measurement counted no such run."}, "notes": ["Copper's filled 3d levels lie too high in r²SCAN, which often makes the gap far too narrow, so the electrons' response may be several times too large.", "The values leave out spin–orbit coupling.", "The remaining notes are on the crystal's structure and ground state.", "The ground state's two gaps alone don't show whether spin–orbit coupling has inverted the bands.", "r²SCAN puts Cu's and Ag's filled d levels too high, so such a compound's gap is typically 0.6 to 1.1 eV too narrow, and can close."], "values": {"largest_r_pm_per_V": null, "largest_n3r_pm_per_V": null, "largest_n3r_over_the_permittivity_along_the_field_pm_per_V": null}, "structure": {"cell": {"a": 5.864, "c": 11.209}, "sites": [["Ag", "2a", 0, 0, 0], ["Cu", "2b", 0, 0, 0.5], ["Hg", "2c", 0, 0.5, 0.25], ["Si", "2d", 0, 0.5, 0.75], ["Se", "8g", 0.2034, 0.2641, 0.6251]], "relaxed_in": "r²SCAN", "starting_structure": "a calculated one from the Open Quantum Materials Database"}, "ground_state": {"method": "r²SCAN", "program": "dft", "energy_above_hull_meV_per_atom": 8, "magnetic_order": "none"}, "notes_on_the_results": {"notes": ["This run failed a check, so its figures are only in these notes, as calculated, and aren't given as values. In r²SCAN the gap is only 0.17 eV, which is too small for us to rely on a response of third order. In r²SCAN the least direct gap is only 0.17 eV, which is too small for us to rely on a response of third order. In r²SCAN the least direct gap is only 0.17 eV, which is too small for us to rely on the response to a field.", "The electrons' response keeps r²SCAN's own gap, which is about 0.2 eV on its k-mesh, though a mesh can miss the band edges. The cell is clamped, as above its acoustic resonances, so the part that a piezoelectric strain adds is left out.", "r in pm/V, with its electrons' and its ions' parts in brackets, and x, y and z along a, b and c: r₆₃ = −8.49 (−3.55, −4.93), r₄₁ = −6.28 (−4.20, −2.08), r₅₁ = +3.97 (+1.76, +2.21), r₁₃ = +1.89 (+1.49, +0.40), and symmetry gives the rest.", "The largest coefficient for any polarisation of the light and direction of the field is 9.16 pm/V, for light polarised at θ = 61° from z and φ = −39° from x, and a field at θ = 44° from z and φ = −19° from x. The clamped permittivity along that field is 16.8.", "Of that coefficient, taken as positive, the electrons give +4.73 pm/V and the ions +4.43. The ions' largest parts come from the vibrations at 46 cm⁻¹ (+1.35 pm/V, with its kinetic energy 28% on Ag, 28% on Cu, 26% on Se and 14% on Hg), 119 cm⁻¹ (+1.28 pm/V, with 45% on Se, 25% on Cu and 20% on Hg) and 43 cm⁻¹ (+0.99 pm/V, with 51% on Hg, 30% on Ag and 15% on Se).", "The electrons' refractive index n at low frequency is 3.512 for light polarised across c and 3.232 along it. A field E changes the refractive index n by −n³rE/2.", "The product n³r reaches 380 pm/V, for light polarised at θ = 73° from z and φ = −39° from x, and a field at θ = 28° from z and φ = −19° from x. There n is 3.484 and r is 8.98 pm/V, of which the electrons give +4.26 pm/V and the ions +4.73. The ions' largest parts come from the vibrations at 46 cm⁻¹ (+1.96 pm/V, with its kinetic energy 28% on Ag, 28% on Cu, 26% on Se and 14% on Hg) and 43 cm⁻¹ (+1.45 pm/V, with 51% on Hg, 30% on Ag and 15% on Se).", "The ratio of n³r to the clamped permittivity along the field reaches 27.9 pm/V, for light polarised at θ = 90° from z and φ = −39° from x, and a field along c. There n is 3.512, the clamped permittivity is 13.5, and r is 8.70 pm/V, of which the electrons give +3.79 pm/V and the ions +4.90. The ions' largest parts come from the vibrations at 46 cm⁻¹ (+2.45 pm/V, with its kinetic energy 28% on Ag, 28% on Cu, 26% on Se and 14% on Hg) and 43 cm⁻¹ (+1.80 pm/V, with 51% on Hg, 30% on Ag and 15% on Se)."]}, "run_times": {"this_property": ["r²SCAN DFPT Raman tensors and χ⁽²⁾ with their ground state (8 atoms, 4×4×4 k-mesh, 13×13×13 k-mesh for the density and further k-points of its own for the field's response): 15 min on 16 vCPUs (AMD EPYC).", "r²SCAN DFPT Γ-point phonons, permittivity and Born charges with their ground state (8 atoms, 200 k-points, 12×12×12 k-mesh for the density and further k-points of its own for the field's response): 3.6 min on 16 vCPUs (AMD EPYC).", "Together these used 5.0 vCPU-hours."]}}